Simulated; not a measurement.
{"formula": "LiBaPO4", "space_group": "P31c", "property": "orbital make-up of the electronic states", "method": {"name": "r²SCAN, with Löwdin's projections of the states", "program": "our DFT code", "known_error": "In our tests on 61 crystals, our DFT code and VASP agreed within 0.05 eV on a centre and 1 point on a share nine times in ten, but another choice of orbitals often changes a share by 10 to 60% of itself, and typically moves a centre by 0.1 eV, or by 0.3 for an early metal's d and 0.7 for a metal's p."}, "notes": ["Our DFT code projects the states on free atoms' orbitals, made orthogonal by Löwdin's method, and our own script averages over energy, so counts and shares are approximate.", "A shell's centre is the mean energy of the middle 80% of its filled states, over all its element's atoms, and its marks are the means around their 10% and 90% points. Its count includes its share of the bonds, so a formally empty shell has one too.", "What a shell has below the lowest energy that is counted, as in the 2s bands of N, O and F, is left out, so its count can be short.", "Energies are from the valence-band top, and states are counted down to −12 eV, or −17 for Ba 5p. A shell may have gaps between its marks, so its centre is a mean and needn't be a level. Weight in a distant band can pull a mark far out, and the centre too.", "The shares of the highest filled and the lowest empty state are means over any states that are degenerate with them. Those within 0.3 eV can differ, since a flatter band nearby can outweigh that state.", "The empty d shell of Ba is projected on for the shares, and not for the counts.", "The d shell of Ba is wide enough to take in part of the neighbours' states, so its weight in the filled states can be too high.", "These states are calculated without spin–orbit coupling, which would split Ba 5p.", "The remaining notes are on the crystal's structure and ground state.", "The gap in r²SCAN is typically 20 to 30% too narrow, by our tests."], "caution": "Some of these results are doubtful; see the notes after them.", "values": {"filled_shells": {"Ba 5p": {"electrons_per_atom": 5.9, "centre_eV": -10.4, "lower_mark_eV": -10.5, "upper_mark_eV": -9.5}, "P 3p": {"electrons_per_atom": 1.1, "centre_eV": -4.57, "lower_mark_eV": -4.9, "upper_mark_eV": -3.0}, "O 2p": {"electrons_per_atom": 5.2, "centre_eV": -2.28, "lower_mark_eV": -5.4, "upper_mark_eV": -0.3}}, "shares_within_0.3_eV_of_the_valence_band_top_percent": {"O 2p": 97, "Ba 5d": 2, "the rest": 2}, "shares_within_0.3_eV_of_the_conduction_band_bottom_percent": {"Ba 5d": 19, "O 2p": 4, "the rest": 77}, "shares_of_the_highest_filled_state_percent": {"O 2p": 97, "Ba 5d": 1, "the rest": 2}, "shares_of_the_lowest_empty_state_percent": {"Ba 5d": 16, "O 2p": 2, "the rest": 81}}, "structure": {"cell": {"a": 5.116, "c": 8.692}, "sites": [["Li", "2b", "1/3", "2/3", 0], ["Ba", "2a", 0, 0, 0.1923], ["P", "2b", "1/3", "2/3", 0.3956], ["O", "2b", "1/3", "2/3", 0.2175], ["O", "6c", 0.0519, 0.3757, 0.4505]], "relaxed_in": "r²SCAN", "starting_structure": "a calculated one from the Open Quantum Materials Database"}, "ground_state": {"method": "r²SCAN", "program": "our DFT code", "energy_above_hull_meV_per_atom": 7, "magnetic_order": "none"}, "notes_on_the_results": {"notes": ["The highest energy at which Ba 5p holds most of the states is −10.21 eV, and the next band begins 3.00 eV above that.", "The rest of the states lies in shells that aren't named, such as most elements' outer s, or in no orbital, as between the atoms. At the conduction-band bottom it is so large that the named shells are a poor description. Most metals' empty p shells aren't projected on, so their neighbours' counts and shares take in part of that weight.", "The remaining notes are on the crystal's structure and ground state.", "The crystal's relaxation began in space group Cc with 14 atoms in the primitive cell, and ended within 0.03 Å of the higher symmetry of space group P31c."]}, "run_times": {"this_property": ["Our DFT code, r²SCAN single point with density of states, 2 runs (14 atoms, 108 k-points, 1,183-point k-mesh for the density of states): 32 to 50 s each on 16 vCPUs (AMD EPYC).", "Of these, the runs added for the analysis of the shells (methods run: r²SCAN) used 8.5 vCPU-minutes.", "Of these, the runs added for the analysis of the band edges (methods run: r²SCAN) used 13 vCPU-minutes.", "A calculation may also rest on runs that weren't added for it."]}}